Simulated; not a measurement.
{"formula": "Na3Au(S2O3)2·2H2O", "space_group": "P2_1/c", "property": "relaxed structure and formation energy", "method": {"name": "r²SCAN", "program": "dft", "known_error": "On oxides and halides in our tests, it missed measured formation enthalpies by 0.07 eV per atom and volumes by 1% on average. Its competing phases and elements may have used any of our builds. Put on one zero, their energies agreed within 0.13 meV per atom in nine of ten, but about one magnetic run in fifty ended in another state."}, "notes": ["A learned potential took the relaxation's first steps, and DFT finished it. No distortion of lower symmetry was looked for, except any that an order of spins or orbitals brings, so the crystal may be unstable against one.", "The values with spin–orbit coupling rest on a further run, with no atom moved. All the others leave it out.", "The hull is built from a list of measured and predicted phases of these elements, in the same method. Most of those were relaxed by a learned potential and then loosely by DFT, which in a few left the potential's cell as it was.", "In our tests the cohesive energies of 22 transition metals missed by 0.4 eV per atom on average, and a compound carries its elements' errors in proportion.", "The formation energy leaves out zero-point energy, which matters with so much hydrogen.", "A label such as Na1 counts that element's sites, in the structure's order.", "Our list of phases has no other structure of this formula, so none was compared.", "In our tests on compounds of Rh, Ir, Pd, Pt or Au with oxygen or a halogen, the gap in r²SCAN was typically 30 to 50% narrower than HSE06's, which may itself be too wide.", "With spin–orbit coupling a gap in r²SCAN is usually too narrow, so it needn't be nearer the real one than the gap without."], "caution": "Some of these results are doubtful; see the notes after them.", "structure": {"cell": {"a": 5.43, "b": 11.355, "c": 18.143, "beta": 97.93}, "sites": [["Na", "4e", 0.1495, 0.1748, 0.2829], ["Na", "4e", 0.1832, 0.5891, 0.8752], ["Na", "4e", 0.2567, 0.6045, 0.0886], ["Au", "4e", 0.3512, 0.066, 0.9281], ["H", "4e", 0.0229, 0.1923, 0.1277], ["H", "4e", 0.123, 0.6724, 0.6297], ["H", "4e", 0.2211, 0.6691, 0.341], ["H", "4e", 0.3168, 0.7038, 0.6975], ["S", "4e", 0.1457, 0.1732, 0.0067], ["S", "4e", 0.2797, 0.1569, 0.4992], ["S", "4e", 0.3766, 0.0345, 0.741], ["S", "4e", 0.4691, 0.0393, 0.158], ["O", "4e", 0.0748, 0.7202, 0.3349], ["O", "4e", 0.1159, -0.0003, 0.7213], ["O", "4e", 0.1557, 0.0915, 0.5533], ["O", "4e", 0.1785, 0.7362, 0.6633], ["O", "4e", 0.2017, 0.1152, 0.4225], ["O", "4e", 0.4056, 0.163, 0.7462], ["O", "4e", 0.4485, 0.6539, 0.983], ["O", "4e", 0.4677, 0.0177, 0.3113]], "relaxed_in": "r²SCAN", "before_relaxation": {"source": "a calculated one from the Materials Project", "space_group": "P2_1/c", "cell": {"a": 5.51, "b": 11.608, "c": 18.43, "beta": 97.88}, "sites": [["Na", "4e", 0.1547, 0.1757, 0.2837], ["Na", "4e", 0.1826, 0.5875, 0.8751], ["Na", "4e", 0.26, 0.6019, 0.0874], ["Au", "4e", 0.3515, 0.065, 0.9286], ["H", "4e", 0.0274, 0.1941, 0.1305], ["H", "4e", 0.1263, 0.6792, 0.6265], ["H", "4e", 0.2222, 0.6717, 0.3414], ["H", "4e", 0.3084, 0.7051, 0.6976], ["S", "4e", 0.1475, 0.173, 0.006], ["S", "4e", 0.2818, 0.1597, 0.4997], ["S", "4e", 0.3791, 0.0345, 0.7419], ["S", "4e", 0.4745, 0.0395, 0.1576], ["O", "4e", 0.0768, 0.7228, 0.3343], ["O", "4e", 0.1197, 0.0023, 0.7221], ["O", "4e", 0.1572, 0.0951, 0.5531], ["O", "4e", 0.1754, 0.7395, 0.6626], ["O", "4e", 0.2061, 0.1171, 0.4238], ["O", "4e", 0.4148, 0.1608, 0.7471], ["O", "4e", 0.4492, 0.6573, 0.9819], ["O", "4e", 0.4671, 0.0184, 0.31]]}}, "values": {"formation_energy_eV_per_atom": -1.311, "energy_above_hull_meV_per_atom": 49, "cohesive_energy_eV_per_atom": 3.84, "band_gap_eV": 3.75, "gap_is_direct": true, "least_direct_gap_eV": 3.75, "density_g_per_cm3": 3.15, "volume_Å3_per_atom": 13.85, "magnetic_order": "none", "formation_energy_with_spin_orbit_eV_per_atom": -1.309, "band_gap_with_spin_orbit_eV": 3.64, "least_direct_gap_with_spin_orbit_eV": 3.64, "dimensions_of_bonding": 3, "is_polar": false, "nearest_neighbours_Å": {"H–O": 0.97, "S–O": 1.47, "S–S": 2.07, "Au–S": 2.28, "Na–O": 2.33}, "neighbours": {"Na1": "6 O at 2.37 to 2.60 Å", "Na2": "6 O at 2.34 to 2.47 Å [NaO₆ octahedron, angles 72 to 118°]", "Na3": "7 O (5 at 2.33 to 2.47 and 2 at 2.88 to 2.98 Å) [1 more O at 3.17 Å]", "Au": "2 S at 2.28 and 2.29 Å (175° apart) [2 more S at 3.43 to 3.44 Å]", "H1": "1 O at 0.97 Å, facing 1 S at 2.39 Å (O–H···S 157°)", "H2": "1 O at 0.97 Å, facing 1 S at 2.69 Å (O–H···S 131°)", "H3": "1 O at 0.98 Å, facing 1 S at 2.23 Å (O–H···S 172°)", "H4": "1 O at 0.98 Å, facing 1 O at 1.76 Å (O–H···O 171°)", "S1 and S4": "1 S at 2.07 to 2.08 Å and 1 Au at 2.28 to 2.29 Å (S–S–Au 103 to 104°)", "S2 and S3": "3 O at 1.47 to 1.48 Å and 1 S at 2.07 to 2.08 Å", "O1 and O4": "2 H at 0.97 to 0.98 Å (104 to 105° apart) and 2 Na at 2.33 to 2.37 Å (Na–O–Na 97 to 124°)", "O2": "1 S at 1.47 Å and 3 Na (2 at 2.44 and 1 at 2.88 Å)", "O3 and O7": "1 S at 1.47 Å and 2 Na at 2.36 to 2.39 Å", "O5": "1 S at 1.48 Å and 4 Na (2 at 2.47, 1 at 2.60 and 1 at 2.98 Å)", "O6": "1 S at 1.47 Å and 1 Na at 2.46 Å", "O8": "1 S at 1.48 Å and 3 Na (1 at 2.39, 1 at 2.40 and 1 at 2.49 Å)"}, "shortest_distances_of_other_pairs_Å": {"Na–S": 3.17, "Au–Au": 3.24, "Na–Na": 3.38}, "lowest_mixture_of_other_formulas": [{"formula": "Na2SO4", "space_group": "Fddd", "share_of_atoms": 0.525, "formation_energy_eV_per_atom": -1.969, "structure_is_from": "the Materials Project"}, {"formula": "H2O", "space_group": "Cmc2_1", "share_of_atoms": 0.3, "formation_energy_eV_per_atom": -1.045, "structure_is_from": "the Materials Project"}, {"formula": "AuS", "space_group": "C2/m", "share_of_atoms": 0.1, "formation_energy_eV_per_atom": -0.126, "structure_is_from": "our own calculations"}, {"formula": "S", "share_of_atoms": 0.075}], "energy_above_that_mixture_meV_per_atom": 49}, "measured": ["Measured: density 3.09 g/cm³ (298 K).", "Measured: density 3.09 g/cm³ (monoclinic)."], "notes_on_the_results": {"notes": ["Through its 6 O, Na1 shares faces with 2 Na, an edge with 1 Na, and corners with 1 Na (Na–O–Na 124°) and 4 S. Through its 6 O, Na2 shares faces with 2 Na, an edge with 1 Na, and corners with 2 Na (Na–O–Na 108 to 124°) and 5 S. Through its 7 O, Na3 shares faces with 2 Na, edges with 2 Na and 2 S, and corners with 3 Na and 2 S. Through its 3 O, S2 shares an edge with 1 Na, and corners with 6 Na. Through its 3 O, S3 shares an edge with 1 Na, and corners with 5 Na. That count leaves out Au.", "The formation energy is relative to bcc Na, fcc Au, H₂ molecules, orthorhombic S₈ and O₂ molecules.", "The relaxed crystal is itself among the listed phases, one from the Materials Project, and the Materials Project or the COD lists a sample in its space group.", "No moments survive from a start with parallel spins.", "The band gap is direct, at Γ. The valence bands are as high at the zone-boundary point k = (0, 0.5, 0), to within 0.01 eV. Here k is in the reciprocal axes of the conventional cell.", "Its band edges weren't searched for again with spin–orbit coupling, so its gap with that may be too wide."]}, "run_times": {"relaxation_and_ground_state": ["The learned potential PET-MAD, first guess at the structure, which DFT may not use (80 atoms): 27 s on 4 vCPUs (AMD EPYC).", "r²SCAN single point, 3 runs (80 atoms): from 11 s (6 k-points) to 26 s (42 k-points) on 16 vCPUs (AMD EPYC), summing to 59 s.", "r²SCAN relaxation (80 atoms, 8 k-points, 8 steps): 23 s on 16 vCPUs (AMD EPYC).", "r²SCAN single point with band energies, 2 runs (80 atoms, 8 k-points): 36 s (bands at 19 k-points) and 63 s (bands at 47 k-points) on 16 vCPUs.", "r²SCAN+SOC single point with band energies (80 atoms, 6 k-points, bands at 13 k-points): 61 s on 16 vCPUs (AMD EPYC).", "Together these used 66 vCPU-minutes."]}}